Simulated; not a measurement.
{"formula": "Ba2ScAlTe5", "space_group": "Cmc2_1", "property": "piezoelectric response", "method": {"name": "r²SCAN+rVV10, from the Berry phases and stresses of strained cells, the Born charges and the vibrations at Γ, at 0 K, with the response to a field in r²SCAN", "program": "dft", "known_error": "In our tests of r²SCAN on three crystals like wurtzite, d₃₃ was 2 to 20% from the measured one, and a soft crystal's coefficients, or those whose electrons' and atoms' parts largely cancel, can be much further off."}, "notes": ["The coefficients are the independent ones of one domain, in Voigt's notation, with x along a and y in the plane of a and b. e is for a held strain, and d for a free crystal. Both change sign in the inverted crystal.", "The values leave out spin–orbit coupling.", "The remaining notes are on the crystal's structure and ground state.", "The gap in r²SCAN+rVV10 is typically 20 to 30% too narrow, by our tests.", "With spin–orbit coupling a gap in r²SCAN+rVV10 is usually too narrow, so it needn't be nearer the real one than the gap without."], "caution": "Some of these results are doubtful; see the notes after them.", "values": {"largest_longitudinal_e_C_per_m2": 0.14, "largest_longitudinal_d_pC_per_N": null, "largest_shear_d_pC_per_N": null, "size_of_hydrostatic_d_pC_per_N": 4.2, "largest_longitudinal_g_mV_m_per_N": null, "largest_thickness_coupling_k2_percent": 0.3, "largest_shear_thickness_coupling_k2_percent": null, "largest_clamped_film_e31f_C_per_m2": 0.44, "largest_harvesting_figure_GPa": 1.5, "e_C_per_m2": {"e15": 0.06, "e24": -0.02, "e31": 0.03, "e32": 0.36, "e33": -0.14}, "d_pC_per_N": null, "elastic_constants_GPa": {"C11": 73.8, "C12": 19.3, "C13": 26.6, "C22": 42.7, "C23": 26.5, "C33": 46.6, "C44": 12.6, "C55": 31.2, "C66": 21.8}}, "structure": {"cell": {"a": 4.408, "b": 19.972, "c": 14.038}, "sites": [["Ba", "4a", 0, 0.1219, 0], ["Ba", "4a", 0, 0.1288, 0.3675], ["Sc", "4a", 0, 0.2065, 0.6626], ["Al", "4a", 0, 0.4367, 0.2573], ["Te", "4a", 0, 0.0496, 0.6493], ["Te", "4a", 0, 0.2952, 0.0271], ["Te", "4a", 0, 0.3093, 0.3109], ["Te", "4a", 0, 0.3479, 0.6819], ["Te", "4a", 0, 0.5004, 0.4161]], "relaxed_in": "r²SCAN+rVV10", "starting_structure": "a calculated one from the Alexandria database"}, "ground_state": {"method": "r²SCAN+rVV10", "program": "dft", "energy_above_hull_meV_per_atom": 7, "magnetic_order": "none"}, "notes_on_the_results": {"notes": ["Strain coefficients, for a free crystal, as calculated but too unsure to count: d₁₅ = 2.0, d₂₄ = −1.2, d₃₁ = 0.8, d₃₂ = 15.8 and d₃₃ = −12.4 pC/N.", "The longitudinal e is largest in size along c, at −0.14 C/m². Of that, −0.06 comes from the electrons with the atoms held, and −0.08 from the atoms' shifts, to which the vibration at 24 cm⁻¹ (66% Te and 28% Ba, by kinetic energy) gives −0.16.", "A plate's most nearly longitudinal thickness vibration has a coupling k² of up to 0.3%, with the plate's normal along c. Along it, the static permittivity with the cell held is 14.4, and the stiffness against stretching is 47 GPa. A shear thickness vibration's k² is too unsure to count as a result, since a small error in the forces would change it by more than a quarter.", "In a film that its substrate holds in the plane, the transverse coefficient e₃₁,f, which is the charge on its faces for a stretch in the plane, is up to 0.44 C/m² in size, with the film's normal along c. With that normal, e₃₁,f is +0.44 C/m² for a stretch along (x, y, z) = (0.00, 1.00, 0.00), against +0.11 for one across that. Of the +0.44, −0.05 comes from the electrons with the atoms held, and +0.49 from the atoms' shifts, to which the vibration at 24 cm⁻¹ (66% Te and 28% Ba, by kinetic energy) gives +0.29. The harvesting figure e₃₁,f²/ε is up to 1.5 GPa, with the normal along c, where the film's relative permittivity is 14.5.", "The strain coefficients d are too unsure to count one by one, since together they would change by more than a quarter with C₁₁, C₂₂, … C₆₆ each 1 GPa stiffer and the vibrations stiffer by their likely error. Most of that change comes from the vibrations, the lowest of which is at 24 cm⁻¹. So stiffened, the largest longitudinal d would be 8.6 pC/N, a plate's largest voltage coefficient g would be 67.5 mV m/N and the largest shear coefficient would be 15.3 pC/N. The hydrostatic coefficient, which is the polarisation that an equal pressure on all sides gives, is less sensitive, and is 4.2 pC/N in size. The least principal strain coefficient for a field along the polar axis is too unsure to count as a result, since a small error in the forces would change it by more than a quarter.", "Those oversensitive figures came out as follows: the shear k² 3.0%, the largest longitudinal d 12.4 pC/N, a plate's largest g 91.5 mV m/N, the largest shear coefficient 21.4 pC/N and the least principal strain coefficient −12.4 pC/N."]}, "run_times": {"this_property": ["r²SCAN+rVV10 finite-difference Γ-point phonons with their ground state (18 atoms, 81 k-points): 17 min on 16 vCPUs (Intel Xeon).", "r²SCAN DFPT permittivity and Born charges with their ground state (18 atoms, 81 k-points, further k-points of its own for the field's response): 3.1 min on 16 vCPUs (Intel Xeon).", "r²SCAN+rVV10 single point with Berry-phase polarisation, 7 runs (18 atoms, 192 k-points): 50 s to 2.1 min each on 16 vCPUs (Intel Xeon), summing to 9.4 min.", "Together these used 7.8 vCPU-hours."]}}